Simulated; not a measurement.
{"formula": "Nb2Fe5SiB2", "space_group": "P4/mbm", "property": "magnetic ground state among collinear orders", "method": {"name": "r²SCAN", "program": "dft", "known_error": "On metals of V to Ni other than oxides and halides in our tests, it told rightly whether a magnet has a net moment or is an antiferromagnet in 82 of 96, made strong magnets' net moments 14% too large on average, and gave moments to 13 of 22 that have no magnetic order. Its competing phases and elements may have used any of our builds. Put on one zero, their energies agreed within 0.13 meV per atom in nine of ten, but about one magnetic run in fifty ended in another state."}, "notes": ["r²SCAN puts the magnetic metals Cr, Fe and Co too low in energy beside many of their compounds, so one that has been made can seem unstable, most of all where that element is among its competing phases."], "values": {"magnetic_order": "none", "kind_of_order_is_decided_in_this_method": true, "net_moment_μB_per_formula_unit": 0.0}, "structure": {"cell": {"a": 8.602, "c": 2.84}, "sites": [["Nb", "4g", 0.1764, 0.6764, 0], ["Fe", "2c", 0, 0.5, 0.5], ["Fe", "8j", 0.0672, 0.2147, 0.5], ["Si", "2a", 0, 0, 0], ["B", "4g", 0.3779, 0.8779, 0]], "relaxed_in": "r²SCAN", "starting_structure": "a calculated one from the Alexandria database"}, "ground_state": {"method": "r²SCAN", "program": "dft", "energy_above_hull_meV_per_atom": 133}, "notes_on_the_results": {"notes": ["This is the lowest state found from 16 collinear starts. With the two compared states relaxed and with the full k-points, the best magnetic state is ferrimagnetic, with moments of up to 1.0 μB, and lies 6.3 meV per Fe higher."]}}